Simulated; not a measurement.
{"property": "binding of a point defect to a dislocation", "host": "AlN", "host_structure": "wurtzite", "dislocation": "threading screw (c-type) dislocation", "burgers_vector": "[0001], 4.98 Å long", "line": "[0001]", "form": "a bonding from a further search", "defect": "interstitial Be", "series": ["Interstitials at the threading screw (c-type) dislocation in AlN, by defect", "Interstitial Be at the dislocations of AlN, by dislocation"], "definition": "The defect's energy in the perfect crystal less that at its best place found at the core, each over the same cell without it, so that a positive value means attraction. The defect is defined by the atoms added and removed, and may take any shape. The main value has the Fermi level at the middle of each method's own gap, and on each side the charge that HSE06 makes stable there, among those found. The cores' own bands keep their filling.", "cell": "A periodic cell of 672 atoms, 10.0 Å long along the line, has two straight dislocations of opposite sign. Each lies 19 Å from the nearest other, and the cell was strained to cancel its mean stress, except along the line. One dislocation takes the defect.", "method": "Plane-wave PAW DFT in our DFT code, at 0 K, with no vibrations or spin–orbit coupling. Every run has a cutoff of 330 eV (the middle of its fade, and below the program's default for many elements) and Gaussian smearing of 0.01 eV. r²SCAN relaxed the structures, at its own lattice. The values in HSE06 and a dielectric-dependent r²SCAN hybrid (23.6% exact exchange, which is 1/ε∞ in r²SCAN) are single points on those. Each supercell's energy follows our DFT code's search for lower electronic states, magnetic ones included. The reference is a perfect supercell of 672 atoms with the same length along the line. Forces are under 0.02 eV/Å, at the k-point (¼, ¼, ¼). Charged cells have Kumagai and Oba's correction, with r²SCAN's static permittivity (a mean of 8.2), and the two cells are aligned by the potential at the atoms farthest from the cores. A charge counts only where our own test finds its carriers bound to the defect, and not spread through the cell or along a core. A carrier that only a hybrid's own relaxation would trap is missed.", "search": "At the core the learned potential PET-MAD made 96 relaxations, from unlike hollows and other places and from random leaps. At each charge of the main search another learned potential relaxed 76 starts. In 288 more in all, the interstitial had changed places with a near atom. DFT relaxed 29 structures: the lowest of those, and at other charges its own lowest and some with a bond opened. The perfect crystal was searched likewise, with 3 in DFT.", "known_errors": "This kind of calculation missed its small check against measurements. In Si, r²SCAN binds neutral O 44% and neutral B 90% more strongly than measured, and neutral Au 53% more weakly, though measurements average over sites. A weaker check of sites, mostly against images of nitride alloys, passed with 9 of 10: in eight cases in GaN, AlN and diamond (four from one experiment) r²SCAN puts the solute on the observed side of the core, as its size alone would, and in GaN it picks the dislocation that gathers more Al, but not the one that gathers more Mg. Binding energies in other hosts, and the charge levels, are unchecked. In 15 repeats, a cell with 1.8 times the atoms changed r²SCAN's binding by 0.025 eV (3%) on average, and by up to 0.08 eV (20%) for a charged dopant in GaAs. In 5, a longer line changed it by 0.016 eV (1%) on average. In 29 random cases, two searches from different seeds, one twice as wide and neither with exchanges of atoms, gave main values within 0.05 eV in 25. For a vacancy and an interstitial in SiC they differed by 0.6 and 0.7 eV (19 and 66%). In 6 cases the energy at some charge differed by over 0.1 eV, so the other charges and the levels are less sure. On 67 bindings in 14 semiconductors, r²SCAN in VASP differed by 0.024 eV (2%) on average, and at most by 0.18 eV (43%), for Cu in InP. That leaves out five in which VASP ended in another spin state, and those in which it gave no value. In 58 tests of r²SCAN, PBEsol and RPBE on small cells, these settings gave forces within 0.5% of those at 600 eV with the default cores.", "doubts": ["Some of these results are doubtful; see the notes after them."], "charge": {"at_the_core": 0, "in_the_perfect_crystal": 2}, "binding_energy_eV": {"r²SCAN": 5.46, "HSE06": 5.07, "dielectric-dependent r²SCAN hybrid": 5.4}, "agreement": "All find attraction. They span 0.39 eV, or 7% of their mean size.", "by_charge": {"+2": {"r²SCAN at the core": "3 N at 1.59–1.61 Å, 0.0 μB", "r²SCAN in the perfect crystal": "3 N at 1.66 Å, 0.0 μB", "binding_eV": {"r²SCAN": 3.96, "HSE06": 4.0}}, "+1": {"r²SCAN at the core": "3 N at 1.60–1.62 Å, 1.0 μB", "r²SCAN in the perfect crystal": "3 N at 1.72 Å, 1.0 μB", "binding_eV": {"r²SCAN": 5.55, "HSE06": 5.61}}, "0": {"r²SCAN at the core": "3 N at 1.60–1.62 Å, 0.0 μB", "r²SCAN in the perfect crystal": "3 N at 1.76 Å, 0.0 μB", "binding_eV": {"r²SCAN": 7.43, "HSE06": 7.48}}, "−1": {"r²SCAN at the core": "3 N at 1.58–1.65 Å, 1.0 μB", "r²SCAN in the perfect crystal": "not calculated"}, "−2": {"r²SCAN at the core": "3 N at 1.57–1.64 Å, 0.0 μB, but not stable while the clean core is neutral, so the core itself may hold these carriers", "r²SCAN in the perfect crystal": "not calculated"}}, "charge_levels": {"about": "Transitions between the charges that count, in eV above the perfect crystal's valence edge, so with no shallow, hydrogen-like ones. HSE06 has only the charges that r²SCAN makes stable, or nearly so, in or near its gap, at the core or in the crystal. The core's are given only within the window in which the clean core stays neutral, as judged by the clean array's bands and by opening or forming a bond to trap two carriers, with like trials of one. Here it's narrowed by a deeper trap, which separate runs found by relaxing a guest's charged form without the guest.", "r²SCAN": {"crystal's_gap": 4.91, "in_the_perfect_crystal": {"+2/+1": 3.0, "+1/0": 3.88}, "window": [1.14, 3.24], "at_the_core": {"+2/+1": 1.4, "+1/0": 2.0, "0/−1": 2.95}, "binding_eV_with_the_Fermi_level_at_the_window's_ends": [3.96, 7.08]}, "HSE06": {"crystal's_gap": 5.59, "in_the_perfect_crystal": {"+2/+1": 3.64, "+1/0": 4.36}, "window": [1.78, 3.77], "at_the_core": {"+2/+1": 2.03, "+1/0": 2.49, "0/−1": 3.61}, "binding_eV_with_the_Fermi_level_at_the_window's_ends": [4.0, 7.05]}}, "by_place": {"about": "r²SCAN's binding at each unlike place that it relaxed, with the charge +2 there and in the perfect crystal.", "columns": ["x from the core's middle (Å)", "y", "the clean site's volume (% over the crystal's)", "nearest atoms", "binding (eV)"], "rows": [[-1.2, -2.4, -0.4, "3 N at 1.59–1.61 Å", 3.96], [-0.5, -0.4, 9.7, "3 N at 1.58–1.71 Å", 3.84], [2.0, -2.1, 5.2, "3 N at 1.61–1.74 Å", 3.32], [0.6, -0.6, 2.4, "3 N at 1.56–1.75 Å", 3.32], [0.0, -1.6, -1.1, "3 N at 1.62–1.79 Å", 3.05]]}, "structures_in_r²SCAN": {"about": "Of the main states. Atoms are given in Å from the guest, with z along the line, and at the core y normal to {1-100}. The crystal's nearest neighbours are 1.89 Å apart. An interstitial's clean site is the six nearest atoms of the clean cell. A Löwdin charge depends on its basis, and suits only a comparison of the two places.", "clean_core": {"period_ang": 9.96, "in_9.96_ang_of_line": {"rings_of_3_4_5_or_7_atoms": {"4": 4}, "atoms_without_their_four_usual_neighbours": {"Al bonded to 3 N": 4, "N bonded to 3 Al": 4}}, "shortest_and_longest_bonds_ang": {"Al–N": [1.75, 2.12]}, "least_and_greatest_bond_angle_deg": [82, 162]}, "at_the_core": {"ang_from_the_core's_middle": 2.7, "clean_site's_Voronoi_volume_percent_over_the_crystal's": -0.4, "electron's_potential_energy_at_the_clean_site_over_the_far_atoms'_eV": -0.03, "nearest_atoms": "3 N at 1.60–1.62 Å", "host_atoms_that_moved_over_0.3_bonds": 9, "Lowdin_charge_e": 1.61, "moment_added_to_the_cell_muB": 0.0, "atoms": ["Be 0.00 0.00 0.00", "N -0.28 -1.35 -0.83", "N 1.37 0.83 0.06", "N -0.60 0.19 1.50", "Al 1.19 0.82 1.84", "Al 1.28 -2.24 0.05", "Al -0.45 -1.53 2.12", "Al -1.98 1.45 1.10", "Al 1.60 1.55 -1.55", "Al -1.94 -2.16 -0.54", "Al -0.38 -1.31 -2.64", "Al 3.10 0.27 0.46", "N 1.27 -2.18 1.93", "N -1.85 1.38 -2.24", "N -1.95 -2.29 1.32", "N 2.94 -1.49 -0.17"]}, "in_the_perfect_crystal": {"nearest_atoms": "3 N at 1.66 Å", "host_atoms_that_moved_over_0.3_bonds": 0, "Lowdin_charge_e": 1.62, "moment_added_to_the_cell_muB": 0.0, "charge_correction_eV": 0.26, "atoms": ["Be 0.00 0.00 0.00", "N 0.00 -1.63 0.31", "N 1.42 0.82 0.31", "N -1.41 0.82 0.31", "Al 1.70 -0.98 1.03", "Al 0.00 1.96 1.04", "Al -1.70 -0.98 1.03", "Al 1.59 0.92 -1.68", "Al -1.59 0.92 -1.68", "Al 0.00 -1.84 -1.68", "N 0.00 1.80 -2.16", "N 1.55 -0.90 -2.16", "N -1.55 -0.90 -2.16", "N 1.57 -0.91 2.87", "N -1.57 -0.91 2.87", "N 0.00 1.81 2.87"]}}, "notes_on_the_results": {"doubts": ["Atoms over two bonds from the defect moved by up to 3.6 Å, so the core has shifted or been rebuilt, and the value holds for one defect in each 10 Å of line."]}, "run_times": ["r²SCAN relaxation of the host alone in the dipole's cell, with a search for lower electronic states, in our DFT code (672 atoms): 553 s on 16 vCPUs (AMD EPYC).", "a search of a defect's sites and shapes, with the learned potential PET-MAD, 2 runs (672 atoms): 329 to 657 s each on 16 vCPUs (AMD EPYC).", "r²SCAN relaxation of the defect in the dipole's cell, with a search for lower electronic states, in our DFT code, 29 runs (673 atoms): 24 to 71 s each on one H100.", "relaxations with a learned potential, and not DFT, 17 runs (673 atoms): 9 to 45 s each on one shared H100.", "r²SCAN relaxation of the host after the guest has left, in the dipole's cell, with a search for lower electronic states, in our DFT code, 11 runs (672 atoms): 24 to 41 s each on one H100.", "HSE06 single point of the defect in the dipole's cell, with a search for lower electronic states, in our DFT code, 5 runs (673 atoms): 41 to 48 s each on one H100.", "HSE06 single point of the host alone in the dipole's cell, with a search for lower electronic states, in our DFT code (672 atoms): 37 s on one H200.", "r²SCAN relaxation of carriers that the clean core traps, in the dipole's cell, with a search for lower electronic states, in our DFT code, 11 runs (672 atoms): 645 to 8,561 s each on 16 vCPUs (AMD EPYC, Intel Xeon).", "r²SCAN relaxation of the host after the guest has left, in the dipole's cell, with a search for lower electronic states, in our DFT code, 3 runs (672 atoms): 529 to 1,340 s each on 16 vCPUs (AMD EPYC, Intel Xeon).", "HSE06 single point of carriers that the clean core traps, in the dipole's cell, with a search for lower electronic states, in our DFT code, 4 runs (672 atoms): 1,423 to 1,816 s each on 32 vCPUs (AMD EPYC 9755, Intel Xeon).", "dielectric-dependent r²SCAN hybrid single point of the defect in the dipole's cell, with a search for lower electronic states, in our DFT code (673 atoms): 51 s on one H100.", "dielectric-dependent r²SCAN hybrid single point of the host alone in the dipole's cell, with a search for lower electronic states, in our DFT code (672 atoms): 53 s on one H200.", "r²SCAN relaxation of the host alone in the perfect supercell, with a search for lower electronic states, in our DFT code (672 atoms): 371 s on 16 vCPUs (AMD EPYC).", "r²SCAN relaxation of the defect in the perfect supercell, with a search for lower electronic states, in our DFT code, 3 runs (673 atoms): 23 to 34 s each on one H100.", "HSE06 single point of the defect in the perfect supercell, with a search for lower electronic states, in our DFT code, 3 runs (673 atoms): 39 s each on one H100.", "HSE06 single point of the host alone in the perfect supercell, with a search for lower electronic states, in our DFT code (672 atoms): 45 s on one H200.", "dielectric-dependent r²SCAN hybrid single point of the defect in the perfect supercell, with a search for lower electronic states, in our DFT code (673 atoms): 50 s on one H100.", "dielectric-dependent r²SCAN hybrid single point of the host alone in the perfect supercell, with a search for lower electronic states, in our DFT code (672 atoms): 54 s on one H200."]}